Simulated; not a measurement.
{"formula": "SrLa2Sb2", "space_group": "P4/mbm", "property": "relaxed structure and formation energy", "method": {"name": "r²SCAN+rVV10", "program": "dft"}, "notes": ["A learned potential took the relaxation's first steps, and DFT finished it. No distortion of lower symmetry was looked for, except any that an order of spins or orbitals brings, so the crystal may be unstable against one.", "The values with spin–orbit coupling rest on a further run, with no atom moved and the spins started along c. All the others leave it out.", "The hull is built from a list of measured and predicted phases of these elements, in the same method. Most of those were relaxed by a learned potential and then loosely by DFT, which in a few left the potential's cell as it was.", "The states at the Fermi level are averaged over about 0.1 eV.", "Our list of phases has no other structure of this formula, so none was compared."], "caution": "Some of these results are doubtful; see the notes after them.", "values": {"formation_energy_eV_per_atom": -1.234, "energy_above_hull_meV_per_atom": 42, "cohesive_energy_eV_per_atom": 4.43, "band_gap_eV": 0.0, "states_at_fermi_level_per_eV_per_atom": 0.31, "unenhanced_sommerfeld_coefficient_mJ_per_K2_per_mol_of_atoms": 0.74, "density_g_per_cm3": 6.01, "volume_Å3_per_atom": 33.66, "magnetic_order": "antiferromagnetic", "kind_of_order_is_decided_in_this_method": true, "net_moment_μB_per_formula_unit": 0.0, "formation_energy_with_spin_orbit_eV_per_atom": -1.237, "band_gap_with_spin_orbit_eV": 0.0, "states_at_fermi_level_with_spin_orbit_per_eV_per_atom": 0.31, "dimensions_of_bonding": 3, "is_polar": false, "nearest_neighbours_Å": {"La–Sb": 3.29, "Sr–Sb": 3.33}, "neighbours": {"Sr": "4 Sb at 3.33 Å and 8 La at 3.99 Å", "La": "6 Sb (2 at 3.29 and 4 at 3.44 Å), 1 La at 3.75 Å and 4 Sr at 3.99 Å", "Sb": "6 La (2 at 3.29 and 4 at 3.44 Å) and 2 Sr at 3.33 Å"}, "shortest_distances_of_other_pairs_Å": {"Sb–Sb": 3.72}, "lowest_mixture_of_other_formulas": [{"formula": "Sr3LaSb3", "space_group": "Cc", "share_of_atoms": 0.467, "formation_energy_eV_per_atom": -1.364, "structure_is_by_analogy": true}, {"formula": "La2Sb", "space_group": "I4/mmm", "share_of_atoms": 0.3, "formation_energy_eV_per_atom": -1.091, "structure_is_from": "the Materials Project"}, {"formula": "La4Sb3", "space_group": "I-43d", "share_of_atoms": 0.233, "formation_energy_eV_per_atom": -1.338, "structure_is_from": "the Materials Project"}], "energy_above_that_mixture_meV_per_atom": 42}, "structure": {"cell": {"a": 8.756, "c": 4.391}, "sites": [["Sr", "2a", 0, 0, 0], ["La", "4h", 0.1515, 0.6515, 0.5], ["Sb", "4g", 0.3496, 0.8496, 0]], "relaxed_in": "r²SCAN+rVV10", "before_relaxation": {"source": "a calculated one from the Alexandria database", "space_group": "P4/mbm", "cell": {"a": 8.795, "c": 4.389}, "sites": [["Sr", "2a", 0, 0, 0], ["La", "4h", 0.1513, 0.6513, 0.5], ["Sb", "4g", 0.3506, 0.8506, 0]]}}, "notes_on_the_results": {"notes": ["The formation energy is relative to fcc Sr (ferromagnetic in r²SCAN+rVV10, unlike the real metal; the moments lower that metal by about 8 meV per Sr atom), double hcp La and rhombohedral Sb.", "Only some starts reach its moments, and DFT often gives such a metal moments that the real one lacks, so this one's may not be real.", "In its magnetic order, a distortion strains the crystal by up to 0.4%, which is averaged out in the structure that is given."], "on_the_method": {"known_error": "On compounds with a large volume per atom in our tests, it missed measured formation enthalpies by 0.06 eV per atom and volumes by 1.7% on average. Its competing phases and elements may have used any of our builds. Put on one zero, their energies agreed within 0.13 meV per atom in nine of ten, but about one magnetic run in fifty ended in another state."}}, "run_times": {"relaxation_and_ground_state": ["The learned potential PET-MAD, first guess at the structure, which DFT may not use (10 atoms): 15 s on 4 vCPUs (Intel Xeon).", "r²SCAN+rVV10 single point, 9 runs (10 atoms): from 13 s (90 k-points, light settings) to 2.1 min (90 k-points, spin-polarised, light settings) on 4 vCPUs (Intel Xeon), summing to 5.8 min.", "r²SCAN+rVV10 single point, 3 runs (20 atoms, 54 k-points, spin-polarised, light settings): 12 to 20 s each on 16 vCPUs (Intel Xeon), summing to 50 s.", "r²SCAN+rVV10 relaxation, 4 runs (10 atoms): from 11 s (108 k-points, 5 steps) to 3.2 min (108 k-points, spin-polarised, 4 steps) on 16 vCPUs, summing to 5.2 min.", "r²SCAN+rVV10 single point with band energies (10 atoms, 256 k-points, bands at 145 k-points, spin-polarised): 63 s on 16 vCPUs (AMD EPYC).", "r²SCAN+rVV10 single point with density of states (10 atoms, 72 k-points, 576-point k-mesh for the density of states, spin-polarised): 39 s on 16 vCPUs (Intel Xeon).", "r²SCAN+rVV10+SOC single point with density of states (10 atoms, 72 k-points, 576-point k-mesh for the density of states): 1.7 min on 16 vCPUs (AMD EPYC).", "Together these used 2.9 vCPU-hours."]}}